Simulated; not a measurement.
{"formula": "InGeSbO6", "space_group": "P4_2nm", "property": "orbital make-up of the electronic states", "method": {"name": "r²SCAN, with Löwdin's projections of the states", "program": "our DFT code", "known_error": "In our tests on 61 crystals, our DFT code and VASP agreed within 0.05 eV on a centre and 1 point on a share nine times in ten, but another choice of orbitals often changes a share by 10 to 60% of itself, and typically moves a centre by 0.1 eV, or by 0.3 for an early metal's d and 0.7 for a metal's p."}, "notes": ["Our DFT code projects the states on free atoms' orbitals, made orthogonal by Löwdin's method, and our own script averages over energy, so counts and shares are approximate.", "A shell's centre is the mean energy of the middle 80% of its filled states, over all its element's atoms, and its marks are the means around their 10% and 90% points. Its count includes its share of the bonds, so a formally empty shell has one too.", "What a shell has below the lowest energy that is counted, as in the 2s bands of N, O and F, is left out, so its count can be short.", "Energies are from the valence-band top, and states are counted down to −12 eV, or −17 for In 5s, Ge 4s and Sb 5s. A shell may have gaps between its marks, so its centre is a mean and needn't be a level. Weight in a distant band can pull a mark far out, and the centre too.", "The shares of the highest filled and the lowest empty state are means over any states that are degenerate with them. Those within 0.3 eV can differ, since a flatter band nearby can outweigh that state.", "The rest of the states lies in shells that aren't named, such as most elements' outer s, or in no orbital, as between the atoms.", "These states are calculated without spin–orbit coupling, which would split In 5p and Sb 5p.", "The remaining notes are on the crystal's structure and ground state.", "The gap of an oxide of Zn, Cd, In or tetravalent Sn in r²SCAN is often half the real one."], "values": {"filled_shells": {"In 5s": {"electrons_per_atom": 0.5, "centre_eV": -5.51, "lower_mark_eV": -7.3, "upper_mark_eV": -3.3}, "In 5p": {"electrons_per_atom": 0.7, "centre_eV": -3.68, "lower_mark_eV": -6.0, "upper_mark_eV": -1.9}, "Ge 4s": {"electrons_per_atom": 0.6, "centre_eV": -8.12, "lower_mark_eV": -9.8, "upper_mark_eV": -5.6}, "Ge 4p": {"electrons_per_atom": 0.9, "centre_eV": -4.89, "lower_mark_eV": -6.8, "upper_mark_eV": -3.0}, "Sb 5s": {"electrons_per_atom": 0.7, "centre_eV": -8.55, "lower_mark_eV": -9.9, "upper_mark_eV": -5.9}, "Sb 5p": {"electrons_per_atom": 1.1, "centre_eV": -4.97, "lower_mark_eV": -6.9, "upper_mark_eV": -2.9}, "O 2p": {"electrons_per_atom": 5.0, "centre_eV": -2.8, "lower_mark_eV": -6.4, "upper_mark_eV": -0.8}}, "shares_within_0.3_eV_of_the_valence_band_top_percent": {"O 2p": 99, "the rest": 1}, "shares_within_0.3_eV_of_the_conduction_band_bottom_percent": {"Sb 5s": 24, "Ge 4s": 18, "In 5s": 16, "O 2p": 12, "In 5p": 1, "the rest": 29}, "shares_of_the_highest_filled_state_percent": {"O 2p": 100}, "shares_of_the_lowest_empty_state_percent": {"Sb 5s": 25, "Ge 4s": 19, "In 5s": 18, "O 2p": 7, "the rest": 30}}, "structure": {"cell": {"a": 4.662, "c": 9.251}, "sites": [["In", "2a", 0, 0, 0], ["Ge", "2a", 0, 0, 0.332], ["Sb", "2a", 0, 0, 0.667], ["O", "4c", 0.1801, 0.1801, 0.4937], ["O", "4c", 0.1976, 0.1976, 0.1817], ["O", "4c", 0.2089, 0.2089, 0.8224]], "relaxed_in": "r²SCAN", "starting_structure": "a calculated one from the Alexandria database"}, "ground_state": {"method": "r²SCAN", "program": "our DFT code", "energy_above_hull_meV_per_atom": 46, "magnetic_order": "none"}, "run_times": {"this_property": ["Our DFT code, r²SCAN single point with density of states (18 atoms, 108 k-points, 864-point k-mesh for the density of states): 31 s on 16 vCPUs (AMD EPYC)."]}}